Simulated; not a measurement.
{"formula": "Ti4VRu3", "space_group": "Pmmm", "property": "plasma frequency and Fermi velocity", "method": {"name": "r²SCAN", "program": "The DFT code and BoltzTraP2 26.3.1", "known_error": "In our tests on 28 metals, its plasma frequencies missed the measured ones by 13% in the median and were mostly too high, most of all in the magnets Fe and FeSn, at 1.7 and 2.6 times the measured."}, "notes": ["BoltzTraP2 interpolated the bands from 14742 irreducible k-points. The sums over the Fermi surface are at 300 K, without spin–orbit coupling. The plasma frequency is Drude's, unscreened. All electrons are taken to have one mean free path λ, which isn't calculated. Correlations that make electrons heavier are left out.", "These are the figures of the magnetic order that is given, and can change much with that order.", "The remaining notes are on the crystal's structure and ground state.", "r²SCAN can give a metal moments that are too large, or that the real one lacks, and can choose the wrong order."], "values": {"plasma_frequency_eV": 3.4, "rms_fermi_velocity_1e5_m_per_s": 3.8, "resistivity_times_mean_free_path_1e-16_ohm_m2": 19.5, "lowest_plasma_frequency_eV": 3.22, "highest_plasma_frequency_eV": 3.62, "resistivity_times_mean_free_path_along_best_axis_1e-16_ohm_m2": 16.5, "resistivity_times_mean_free_path_along_worst_axis_1e-16_ohm_m2": 24.1}, "structure": {"cell": {"a": 3.085, "b": 4.361, "c": 8.75}, "sites": [["Ti", "1a", 0, 0, 0], ["Ti", "1c", 0, 0, 0.5], ["Ti", "2r", 0, 0.5, 0.2565], ["V", "1f", 0.5, 0.5, 0], ["Ru", "1h", 0.5, 0.5, 0.5], ["Ru", "2s", 0.5, 0, 0.2496]], "relaxed_in": "r²SCAN", "starting_structure": "a calculated one from the Alexandria database"}, "ground_state": {"method": "r²SCAN", "program": "dft", "energy_above_hull_meV_per_atom": 0, "magnetic_order": "antiferromagnetic"}, "notes_on_the_results": {"notes": ["The plasma frequency is 3.62 eV along b, 3.35 along a and 3.22 along c, with a root mean square of 3.40. On their own k-mesh, these sums have 0.45 states per eV and atom at the Fermi level.", "The resistivity times λ is 16.5 × 10⁻¹⁶ Ω m² along b, 19.3 along a and 24.1 along c, with a harmonic mean of 19.5."]}, "run_times": {"this_property": ["r²SCAN single point with band energies, 71 runs (16 atoms, 384 k-points, spin-polarised): from 39 s (bands at 69 k-points) to 92 s (bands at 417 k-points) on 16 vCPUs (AMD EPYC), summing to 84 min.", "BoltzTraP2, band interpolation and Boltzmann transport, 5 runs (16 atoms): from 5 s (22 bands, 69 irreducible k-points) to 50 s (22 bands, 2,640 irreducible k-points) on 4 vCPUs (Intel Xeon), summing to 87 s.", "BoltzTraP2, band interpolation and Boltzmann transport, 2 runs (16 atoms, 22 bands): 4.4 min (7,095 irreducible k-points) and 15 min (14,742 irreducible k-points) on 32 vCPUs (AMD EPYC).", "Together these used 33 vCPU-hours."]}}